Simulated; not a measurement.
{"formula": "Sr2Sn", "space_group": "Fm-3m", "property": "Bader charges", "method": {"name": "r²SCAN, with Bader's analysis of the density", "program": "our DFT code", "known_error": "In our tests on over 100 crystals, our DFT code's and VASP's mean charges of an element differed by 0.01 e in the median, and by about 0.3 e at most, in perchlorates, where our DFT code's match a calculation with all the electrons."}, "notes": ["A Bader charge is not an oxidation state: in a salt it's usually smaller, and in an alloy it also counts how the atoms share the space.", "Our own script averages the atoms' charges, and gives any maximum of the density on a bond between two like atoms of a non-metal or metalloid to those atoms.", "The values leave out spin–orbit coupling."], "values": {"mean_charges_e": {"Sr": 1.31, "Sn": -2.63}, "mean_basin_volumes_Å3": {"Sr": 25.8, "Sn": 76.9}}, "structure": {"cell": {"a": 8.009}, "sites": [["Sr", "8c", 0.25, 0.25, 0.25], ["Sn", "4a", 0, 0, 0]], "relaxed_in": "r²SCAN", "starting_structure": "a calculated one from the Alexandria database"}, "ground_state": {"method": "r²SCAN", "program": "our DFT code", "energy_above_hull_meV_per_atom": 16, "magnetic_order": "none"}, "notes_on_the_results": {"notes": ["The remaining notes are on the crystal's structure and ground state.", "The crystal lies 16 meV per atom above another structure of this formula, a measured one (COD 1528200) in space group Pnma.", "At its size, the gap in r²SCAN is typically 20 to 40% too narrow, by our tests, and can be under half the real one."]}, "run_times": {"this_property": ["Our DFT code, r²SCAN single point with Bader charges (3 atoms, 7×7×7 k-mesh): 3 s on 4 vCPUs (AMD EPYC)."]}}